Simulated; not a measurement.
{"series": "Binding of C₂H₃N₃, to give Cd(II) with n × 1,2,4-triazole, at a net charge of +2", "what_changes": "the number of ligands, n", "about": "These values are gathered from the members' own records, and the series may have further members that aren't given here. A pair of members is compared in the methods that have both. The methods disagree on it if two put it in opposite orders, each by more than any stated margin, and it's otherwise too close to tell if one is within that margin. Signs are counted likewise. A percentage is null where the mean size is within the margin. Agreement between methods doesn't show that they're right.", "quantities": [{"quantity": "log₁₀ K of binding, with 12 outer waters", "methods_and_checks": ["Single points in def2-TZVPD and SMD water, with any CCSD(T) in a local approximation (DLPNO) and near its basis limit, on B3LYP-D4's structures and vibrations of the lowest forms that a learned potential proposed, at 25 °C. Any CCSD(T) has ωB97M-V's outer waters. All methods share their arrangements, which scatter by about 6 kJ/mol a solute, so small differences between members may be chance. Against 553 binding constants that were measured, or follow from measured constants, ωB97M-V's values with 12 outer waters were 2.5 powers of ten off on average (50% of their mean size), with a mean error of +1.8. The other methods' average misses were: PBE0-D3(BJ) 3.3, r²SCAN-D4 2.9, CCSD(T) 2.5 (on 131). Between like-charged cases that differ only in the ion or the ligand, the 2741 changes were off by 67% of their measured mean size, and 92% of the 1754 of a power of ten or more had the right sign. Within one oxidation state, the 2708 changes were off by 67% of their measured mean size, and 92% of the 1736 of a power of ten or more had the right sign. The check of ωB97M-V, whose marks were 2 powers of ten, 50% and 85%, was missed."], "members": [{"member": "n = 1", "note": "[Cd(H₂O)₇]²⁺ + C₂H₃N₃ ⇌ [Cd(C₂H₃N₃)(H₂O)₅]²⁺ + 2 H₂O.", "ωB97M-V": 3.5, "PBE0-D3(BJ)": 5.1, "r²SCAN-D4": 3.7, "CCSD(T)": 4.7}, {"member": "n = 2", "note": "[Cd(C₂H₃N₃)(H₂O)₅]²⁺ + C₂H₃N₃ ⇌ [Cd(C₂H₃N₃)₂(H₂O)₄]²⁺ + H₂O.", "ωB97M-V": 2.1, "PBE0-D3(BJ)": 2.5, "r²SCAN-D4": 1.5}], "agreement": {"margin": 0.5, "all methods": {"on_each_member's_sign": {"agree": 2, "disagree": 0}, "on_each_pair's_order": {"agree": 1, "disagree": 0}}, "PBE0-D3(BJ) against ωB97M-V": {"on_each_member's_sign": {"agree": 2, "disagree": 0}, "on_each_pair's_order": {"agree": 1, "disagree": 0}, "mean_difference": 1.0, "mean_absolute_difference_as_percent_of_the_mean_size": 35.7, "mean_absolute_difference_in_changes_between_members_as_percent_of_their_mean_size": 85.7}, "r²SCAN-D4 against ωB97M-V": {"on_each_member's_sign": {"agree": 2, "disagree": 0}, "on_each_pair's_order": {"agree": 1, "disagree": 0}, "mean_difference": -0.2, "mean_absolute_difference_as_percent_of_the_mean_size": 14.3, "mean_absolute_difference_in_changes_between_members_as_percent_of_their_mean_size": 57.1}}}, {"quantity": "log₁₀ K of binding, with no outer waters", "methods_and_checks": ["Single points in def2-TZVPD and SMD water, with any CCSD(T) in a local approximation (DLPNO) and near its basis limit, on B3LYP-D4's structures and vibrations of the lowest forms that a learned potential proposed, at 25 °C. Each species' form was chosen by ωB97M-V, allowing for outer waters, and so needn't be its lowest without them, or in another method. Against 553 binding constants that were measured, or follow from measured constants, ωB97M-V's values with no outer waters were 9.3 powers of ten off on average (185% of their mean size), with a mean error of +9.3. The other methods' average misses were: PBE0-D3(BJ) 10.0, r²SCAN-D4 10.1, LC-ωPBE-D3(BJ) 10.4, CCSD(T) 9.1 (on 188). Between like-charged cases that differ only in the ion or the ligand, the 2741 changes were off by 121% of their measured mean size, and 93% of the 1754 of a power of ten or more had the right sign. Within one oxidation state, the 2708 changes were off by 120% of their measured mean size, and 93% of the 1736 of a power of ten or more had the right sign. The check of ωB97M-V, whose marks were 2 powers of ten, 50% and 85%, was missed."], "members": [{"member": "n = 1", "note": "[Cd(H₂O)₇]²⁺ + C₂H₃N₃ ⇌ [Cd(C₂H₃N₃)(H₂O)₅]²⁺ + 2 H₂O.", "ωB97M-V": 1.8, "PBE0-D3(BJ)": 3.2, "r²SCAN-D4": 1.0, "LC-ωPBE-D3(BJ)": 4.0, "CCSD(T)": 3.0}, {"member": "n = 2", "note": "[Cd(C₂H₃N₃)(H₂O)₅]²⁺ + C₂H₃N₃ ⇌ [Cd(C₂H₃N₃)₂(H₂O)₄]²⁺ + H₂O.", "ωB97M-V": 0.1, "PBE0-D3(BJ)": 0.6, "r²SCAN-D4": 0.0, "LC-ωPBE-D3(BJ)": 0.9}], "agreement": {"margin": 0.5, "all methods": {"on_each_member's_sign": {"agree": 1, "disagree": 0, "too_close_to_tell": 1}, "on_each_pair's_order": {"agree": 1, "disagree": 0}}, "PBE0-D3(BJ) against ωB97M-V": {"on_each_member's_sign": {"agree": 1, "disagree": 0, "too_close_to_tell": 1}, "on_each_pair's_order": {"agree": 1, "disagree": 0}, "mean_difference": 0.95, "mean_absolute_difference_as_percent_of_the_mean_size": 100.0, "mean_absolute_difference_in_changes_between_members_as_percent_of_their_mean_size": 52.9}, "r²SCAN-D4 against ωB97M-V": {"on_each_member's_sign": {"agree": 1, "disagree": 0, "too_close_to_tell": 1}, "on_each_pair's_order": {"agree": 1, "disagree": 0}, "mean_difference": -0.45, "mean_absolute_difference_as_percent_of_the_mean_size": 47.4, "mean_absolute_difference_in_changes_between_members_as_percent_of_their_mean_size": 41.2}, "LC-ωPBE-D3(BJ) against ωB97M-V": {"on_each_member's_sign": {"agree": 1, "disagree": 0, "too_close_to_tell": 1}, "on_each_pair's_order": {"agree": 1, "disagree": 0}, "mean_difference": 1.5, "mean_absolute_difference_as_percent_of_the_mean_size": 157.9, "mean_absolute_difference_in_changes_between_members_as_percent_of_their_mean_size": 82.4}}}, {"quantity": "the product's shortest bond from the centre to that ligand, in Å", "methods_and_checks": ["B3LYP-D4 in C-PCM water, with no outer waters. Each species' form was chosen by ωB97M-V, allowing for outer waters, and so needn't be its lowest without them, or in another method."], "members": [{"member": "n = 1", "note": "In [Cd(C₂H₃N₃)(H₂O)₅]²⁺.", "B3LYP-D4": 2.265}, {"member": "n = 2", "note": "In [Cd(C₂H₃N₃)₂(H₂O)₄]²⁺.", "B3LYP-D4": 2.281}]}]}